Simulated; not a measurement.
{"material": "amorphous La₂O₃", "defect": "Lu in place of La", "method": "These results are calculated by density functional theory, in the hybrid HSE06 unless a key names another functional. The film is modelled by 6 periodic cells, with no surface, which were chosen from 9 for a low energy and a wide gap. First the learned potential PET-MAD-S 1.6 quenched them from the melt at about 400 K/ps, with springs to keep hot anions from pairing. r²SCAN then aged each by keeping whichever of over 100 local disturbances lowered it, and r²SCAN+rVV10 relaxed it to zero stress. Plain r²SCAN then relaxed its atoms once more. Each site is a random La atom of a cell. The film only relaxes about the defect, and isn't melted or annealed with it, so an impurity that was there during growth may be bonded otherwise. Our plane-wave PAW DFT code relaxed each charge at fixed volume and spin, first in r²SCAN (500 eV) from distorted starts and from the neighbouring charges' structures, and then in HSE06 (450 eV) from the best of those, at Γ. Spin–orbit coupling and zero-point motion are left out. Charged cells have Kumagai and Oba's correction, and vertical levels that of Gake et al., both in our own code, with the film's dielectric constants from perturbation theory in r²SCAN, at Γ in one to three of its cells.", "known_error": "In our tests, mostly on vacancies, H and main-group guests in oxides and nitrides, a site's thermodynamic level in HSE06 moved by 0.05 eV in VASP at the same structures (root mean square), by 0.2 in a cell four times as large, and by 0.2 with 60% more starts, which moved a mean of six sites by 0.1. Most hardly moved, and a few by 1 eV or more. Those starts moved HSE06's vertical levels by 0.4 eV, and formation energies in both HSE06 and r²SCAN by 0.2, apart from two sites in Si₃N₄. Where we compared them, HSE06's gaps of such cells lay from about 1.5 eV under measured ones (SiO₂ and AlN) to about 1 over (Nb₂O₅), so whether a level near an edge is in a real film's gap isn't settled.", "check_against_measurements": "In HSE06, eleven vertical levels in amorphous oxides were 0.9 eV from measured absorption, photoemission and detrapping energies (root mean square), which misses our bar of 0.6, though an absorption also has the attraction that these leave out. The error in a change was 1.2 eV, against 2.1 for predicting none. HSE06's thermodynamic levels in two silicate glasses failed against redox potentials in melts: under 80% of pairs were in order, and changes were worse than predicting none. A melt compensates each charge and these cells don't, and the errors follow the defect's charge, by about 1 eV for each unit.", "definitions": "A level is the Fermi level at which two relaxed charges are equal in energy, whatever barrier lies between them. A vertical level keeps the atoms of its first charge, and has no attraction between electron and hole. Each method's edges are its own highest filled and lowest empty levels of the same cell with nothing added. They can be tail states, and they and the film's own traps can lie on the miscoordinated atoms that a fast quench leaves. U is the level at which a charge gains an electron less that at which it loses one. It is given only at sites where every carrier is on or beside the defect, and the spin on the Lu changes in both steps with no bond between anions made or broken, so its mean needn't be the difference of the mean levels. A carrier counts as spread if under about half of it lies in a sphere of 15 atoms' volume. So small a cell can't hold a shallow, hydrogen-like state. A state with no unpaired electron is spin-restricted. Each method has its own state of each charge, which is the lowest that it found, except that one with a spread carrier has to be 0.7 eV lower to count, and one with a carrier trapped elsewhere 0.5 eV. Charges that weren't tried can be lower, as the film itself can trap further carriers. A bond is any contact within 0.45 Å of the covalent radii's sum that no third atom bridges at over 80°. Formation energies have the Fermi level at the method's own valence edge, and exchange atoms with hcp Lu and double hcp La. They leave out what the glass itself gained, where undoing the defect shows a gain. If the Lu held all the change, its formal valence would be the charge plus 3. An atom's spin or share is that in its Voronoi cell.", "charges_tried": ["+1", "0", "−1"], "site": "3 of 6", "place_angstrom": [4.17, 1.62, 1.96], "bonds_of_the_La_that_was_there_in_r2scan": "O at 2.32, O at 2.36, O at 2.38, O at 2.38, O at 2.41, O at 2.83 Å", "the_host_cells_atoms_by_number_of_bonds_in_r2scan": {"La": {"5": 4, "6": 26, "7": 11, "8": 1}, "O": {"3": 3, "4": 49, "5": 10, "6": 1}}, "structure_before_relaxing_made_from_the_r2scan_host": {"lattice_angstrom": [[12.016, 0.162, -0.108], [0.164, 12.496, -0.089], [-0.107, -0.09, 12.37]], "positions_angstrom": {"La1": [8.09, 1.04, 2.44], "La2": [10.42, 8.41, 5.29], "La3": [-0.1, 2.39, 2.33], "La4": [3.98, 11.62, 10.92], "La5": [6.99, 3.82, 8.95], "La6": [6.84, 1.63, 11.67], "La7": [10.46, 0.33, 5.22], "La8": [6.87, 6.96, 11.58], "La9": [8.24, 8.17, 2.29], "La10": [6.95, 2.65, 5.37], "La11": [9.88, 7.03, 9.17], "La12": [1.73, 8.96, 7.64], "La13": [0.61, 5.46, 6.5], "La14": [4.09, 5.59, 7.23], "La15": [5.44, 10.59, 2.0], "La16": [4.31, 4.54, 11.42], "La17": [10.5, 10.83, 1.85], "La18": [5.06, 8.24, 4.88], "La19": [2.74, 5.06, 3.24], "La20": [1.53, 2.1, 5.25], "La21": [10.28, 0.56, 11.14], "La22": [1.36, 2.12, 11.33], "La23": [0.82, 9.83, 11.17], "La24": [10.09, 4.97, 3.71], "La25": [1.81, 8.53, 3.94], "La26": [10.39, 3.1, 8.25], "La27": [7.29, 0.26, 8.06], "La28": [10.23, 10.38, 8.37], "La29": [7.69, 10.49, 11.68], "La30": [0.91, -0.04, 8.38], "La31": [6.61, 9.13, 8.41], "La32": [3.94, 2.12, 8.11], "La33": [3.46, 7.8, 0.71], "La34": [1.84, 11.6, 1.88], "La35": [6.62, 4.45, 1.97], "La36": [7.77, 6.21, 6.21], "La37": [7.89, 10.69, 4.97], "La38": [4.38, 11.75, 5.57], "La39": [9.56, 4.2, 12.11], "La40": [11.58, 7.22, 1.03], "La41": [1.01, 6.06, 10.17], "O42": [9.82, 9.05, 0.65], "O43": [1.26, 7.61, 11.94], "O44": [11.86, 8.51, 9.18], "O45": [8.92, 2.59, 10.29], "O46": [5.72, 7.41, 7.06], "O47": [6.34, 10.86, 6.94], "O48": [0.58, 9.56, 2.28], "O49": [10.22, 6.06, 5.81], "O50": [6.15, 2.35, 3.12], "O51": [3.91, 8.79, 2.81], "O52": [0.32, 0.38, 3.64], "O53": [2.62, 3.73, 6.58], "O54": [11.26, 2.4, 12.38], "O55": [11.62, 11.53, 9.78], "O56": [3.37, 6.47, 4.98], "O57": [8.02, 0.51, 4.67], "O58": [4.53, 4.22, 9.1], "O59": [2.13, 6.62, 8.14], "O60": [2.72, 0.95, 9.76], "O61": [5.93, 1.59, 9.54], "O62": [8.09, 8.43, 10.17], "O63": [5.25, 2.86, 0.33], "O64": [6.81, 4.64, 11.18], "O65": [5.87, 10.48, 10.16], "O66": [5.72, 10.38, 4.26], "O67": [11.59, 5.16, 8.44], "O68": [8.32, 2.35, 7.31], "O69": [7.88, 10.73, 2.4], "O70": [11.08, 4.86, 1.6], "O71": [0.34, 4.13, 4.52], "O72": [11.8, 1.82, 9.55], "O73": [8.12, 6.11, 1.14], "O74": [1.67, 6.81, 2.33], "O75": [3.26, 9.58, 5.79], "O76": [7.74, 4.77, 4.2], "O77": [6.17, 4.46, 6.73], "O78": [0.59, 7.74, 5.82], "O79": [8.89, 12.37, 12.69], "O80": [10.71, 6.13, 11.22], "O81": [5.46, 1.21, 6.56], "O82": [3.86, 12.18, 3.16], "O83": [8.54, 5.4, 8.36], "O84": [1.99, 4.29, 11.29], "O85": [2.57, 0.61, 6.73], "O86": [9.27, 11.73, 6.82], "O87": [14.35, 10.63, 9.37], "O88": [2.57, 0.74, 0.43], "O89": [5.75, -0.14, 0.42], "O90": [3.02, 10.16, 12.54], "O91": [4.43, 5.47, 1.65], "O92": [7.6, 8.12, 4.58], "O93": [12.02, 11.83, 0.25], "O94": [8.65, 11.66, 9.81], "O95": [4.6, 6.82, 11.29], "O96": [10.21, 10.54, 4.2], "O97": [9.96, 2.22, 3.42], "O98": [6.44, 8.77, 0.72], "O99": [10.35, 7.37, 3.17], "O100": [0.09, 10.6, 7.09], "O101": [2.34, 2.74, 2.95], "O102": [8.15, 2.97, 0.99], "O103": [11.69, 1.76, 6.62], "O104": [8.92, 8.48, 7.31], "Lu105": [4.17, 1.62, 1.96]}}, "gap_in_hse06_ev": 4.67, "gap_in_r2scan_ev": 3.67, "levels": [{"charges": "+1/0", "above_valence_edge_in_hse06_ev": 1.06, "below_conduction_edge_in_hse06_ev": 3.61, "above_valence_edge_in_r2scan_ev": -0.11, "notes_on_hse06": ["Here a carrier lies mainly on the film's atoms beyond the defect's first neighbours at charge +1, in a trap that the film has anyway or that the defect made."]}, {"charges": "0/−1", "above_valence_edge_in_hse06_ev": 4.15, "below_conduction_edge_in_hse06_ev": 0.51, "above_valence_edge_in_r2scan_ev": 3.35, "notes_on_hse06": ["Here a carrier lies mainly on the film's atoms beyond the defect's first neighbours at charge −1, in a trap that the film has anyway or that the defect made."]}], "states_in_hse06": [{"charge": "+1", "unpaired_electrons": 1, "carriers": "some trapped elsewhere in the film", "lowest_of_the_charges_tried_at_fermi_levels": "below 1.06 eV", "formation_energy_in_r2scan_ev": -0.49, "correction_included_in_hse06_ev": 0.03, "bonds_of_the_added_Lu": "O at 2.11, O at 2.14, O at 2.19, O at 2.25, O at 2.29 Å", "atoms_with_most_spin": [{"atom": "O52", "spin": 0.58, "from_the_added_atom_angstrom": 4.1, "bonds": "La at 2.49, La at 2.60, La at 2.65, La at 2.65 Å"}, {"atom": "O97", "spin": 0.41, "from_the_added_atom_angstrom": 5.7, "bonds": "La at 2.43, La at 2.46, La at 2.61, La at 2.73 Å"}], "other_minima": [{"uncorrected_energy_over_this_in_hse06_ev": 0.6, "unpaired_electrons": 1, "carriers": "on or beside the defect"}, {"uncorrected_energy_over_this_in_hse06_ev": 0.88, "unpaired_electrons": 1, "carriers": "on or beside the defect"}], "unpaired_electrons_tried_in_either_method": [1], "starts": {"HSE06": 4, "r²SCAN": 12}, "largest_force_ev_per_angstrom": 0.034, "relaxed_positions_of_atoms_that_moved_over_0.15_angstrom": {"La3": [0.16, 2.41, 2.22], "La4": [4.14, 11.48, 10.67], "La7": [10.56, 0.07, 5.33], "La17": [10.6, 10.96, 1.83], "La19": [2.85, 5.18, 3.28], "La20": [1.52, 2.22, 5.4], "La31": [6.74, 9.04, 8.29], "La34": [1.96, 11.67, 1.76], "O48": [0.68, 9.84, 2.46], "O50": [6.02, 2.26, 3.17], "O52": [0.5, 0.48, 3.75], "O53": [2.55, 3.8, 6.75], "O57": [8.19, 0.63, 4.68], "O62": [8.04, 8.28, 10.19], "O63": [5.08, 2.73, 0.49], "O64": [6.77, 4.53, 11.31], "O65": [5.96, 10.44, 9.93], "O68": [8.24, 2.28, 7.43], "O69": [7.82, 10.93, 2.41], "O76": [7.83, 4.58, 4.24], "O82": [3.95, 12.34, 2.95], "O86": [9.18, 11.6, 6.78], "O88": [2.12, 1.41, 1.03], "O89": [5.81, -0.35, 0.11], "O90": [3.04, 10.3, 12.44], "O97": [10.46, 1.01, 2.9], "O100": [0.04, 10.71, 6.99], "O101": [2.67, 2.88, 3.35], "Lu105": [4.05, 1.8, 2.19]}}, {"charge": "0", "unpaired_electrons": 0, "lowest_of_the_charges_tried_at_fermi_levels": "above 1.06 eV and below 4.15 eV", "formation_energy_in_r2scan_ev": -0.6, "bonds_of_the_added_Lu": "O at 2.07, O at 2.13, O at 2.20, O at 2.23, O at 2.31 Å", "unpaired_electrons_tried_in_either_method": [0], "starts": {"HSE06": 2, "r²SCAN": 14}, "largest_force_ev_per_angstrom": 0.012, "relaxed_positions_of_atoms_that_moved_over_0.15_angstrom": {"La1": [7.98, 0.86, 2.41], "La3": [-0.08, 2.23, 2.3], "La4": [4.12, 11.46, 10.72], "La7": [10.62, 0.12, 5.22], "La17": [10.57, 10.97, 1.83], "La20": [1.61, 2.16, 5.38], "La31": [6.75, 9.06, 8.29], "La34": [1.95, 11.75, 1.93], "O48": [0.66, 9.88, 2.51], "O52": [0.74, 0.54, 3.86], "O53": [2.54, 3.82, 6.85], "O60": [2.74, 0.92, 9.94], "O62": [8.05, 8.27, 10.18], "O63": [5.07, 2.73, 0.48], "O64": [6.76, 4.54, 11.29], "O65": [5.89, 10.31, 10.0], "O76": [7.84, 4.6, 4.22], "O79": [8.79, 12.35, 12.53], "O82": [4.05, 12.35, 2.94], "O88": [2.06, 1.53, 1.19], "O89": [5.81, -0.37, 0.11], "O90": [3.02, 10.33, 12.49], "O94": [8.66, 11.56, 9.69], "O97": [10.21, 1.01, 2.88], "O101": [3.04, 2.94, 3.63], "Lu105": [4.1, 1.82, 2.24]}}, {"charge": "−1", "unpaired_electrons": 1, "carriers": "some trapped elsewhere in the film", "lowest_of_the_charges_tried_at_fermi_levels": "above 4.15 eV", "formation_energy_in_r2scan_ev": 2.75, "correction_included_in_hse06_ev": 0.07, "bonds_of_the_added_Lu": "O at 2.10, O at 2.15, O at 2.19, O at 2.26, O at 2.26 Å", "atoms_with_most_spin": [{"atom": "La18", "spin": 0.17, "from_the_added_atom_angstrom": 6.7, "bonds": "O at 2.32, O at 2.40, O at 2.45, O at 2.45, O at 2.52, O at 2.67 Å"}, {"atom": "La19", "spin": 0.15, "from_the_added_atom_angstrom": 3.8, "bonds": "O at 2.29, O at 2.29, O at 2.31, O at 2.33 Å"}, {"atom": "La35", "spin": 0.13, "from_the_added_atom_angstrom": 3.7, "bonds": "O at 2.35, O at 2.38, O at 2.46, O at 2.46, O at 2.54, O at 2.89 Å"}], "unpaired_electrons_tried_in_either_method": [1], "starts": {"HSE06": 2, "r²SCAN": 12}, "largest_force_ev_per_angstrom": 0.015, "relaxed_positions_of_atoms_that_moved_over_0.15_angstrom": {"La3": [0.11, 2.38, 2.3], "La4": [4.1, 11.43, 10.71], "La6": [6.67, 1.62, 11.75], "La19": [3.0, 5.2, 3.31], "La31": [6.75, 9.06, 8.27], "La36": [7.72, 6.08, 6.12], "O52": [0.57, 0.46, 3.74], "O56": [3.16, 6.63, 5.09], "O62": [8.04, 8.29, 10.17], "O63": [4.97, 2.69, 0.4], "O65": [5.9, 10.34, 9.97], "O76": [7.88, 4.53, 4.22], "O82": [3.99, 12.32, 2.98], "O88": [2.13, 1.3, 1.05], "O89": [5.8, -0.38, 0.1], "O90": [2.99, 10.3, 12.47], "O91": [4.42, 5.52, 1.48], "O97": [10.13, 1.95, 3.22], "O101": [2.72, 2.9, 3.33], "Lu105": [4.04, 1.76, 2.16]}}]}